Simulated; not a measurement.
{"formula": "Mn3Pd4Pt", "space_group": "Cmmm", "property": "electric field gradients and quadrupole couplings", "method": {"name": "r²SCAN", "program": "our DFT code", "known_error": "These runs use our DFT code's usual PAW data, as the ground state did."}, "notes": ["The gradients are for atoms at rest. Vzz is the tensor's principal value of largest size. A coupling is the size of eQVzz/h, for the isotope's tabulated quadrupole moment Q (Stone, IAEA, INDC(NDS)-0833, 2021). A site's number counts its element's sites in the structure's order.", "Spin–orbit coupling is left out, which can move the gradients at and beside Pt. In our tests it moved some heavy elements' by next to nothing, and Bi's in Bi₂Se₃ by over half.", "We haven't compared a gradient at Pt with measurement, so the known error doesn't cover it.", "The gradients are those of the magnetic state, whose order, uneven filling of the orbitals or slight distortion can give a site a gradient or an asymmetry that the structure's symmetry forbids. Where it makes a site's atoms differ, the largest is given. An NQR line leaves out the hyperfine field of that order, which would split it.", "The remaining notes are on the crystal's structure and ground state.", "r²SCAN can give a metal moments that are too large, or that the real one lacks, and can choose the wrong order.", "r²SCAN's large moments on Mn made several metals' volumes over 5% too large in our tests."], "caution": "Some of these results are doubtful; see the notes after them.", "values": {"sites": {"Mn1": {"Vzz_1e21_V_per_m2": 2.71, "asymmetry": 0.03, "isotope": "55Mn", "quadrupole_coupling_size_MHz": 21.7, "highest_NQR_line_MHz": 6.5}, "Mn2": {"Vzz_1e21_V_per_m2": 0.17, "asymmetry": 0.53, "isotope": "55Mn", "quadrupole_coupling_size_MHz": 1.39, "highest_NQR_line_MHz": 0.397}, "Pd1": {"Vzz_1e21_V_per_m2": 5.32, "asymmetry": 0.83, "isotope": "105Pd", "quadrupole_coupling_size_MHz": 84.9, "highest_NQR_line_MHz": 23.1}, "Pd2": {"Vzz_1e21_V_per_m2": -3.43, "asymmetry": 0.93, "isotope": "105Pd", "quadrupole_coupling_size_MHz": 54.7, "highest_NQR_line_MHz": 14.6}, "Pt": {"Vzz_1e21_V_per_m2": 5.73, "asymmetry": 0.92, "Vzz_axis": "along c"}}}, "structure": {"cell": {"a": 7.506, "b": 7.924, "c": 3.998}, "sites": [["Mn", "2a", 0, 0, 0], ["Mn", "4j", 0, 0.2684, 0.5], ["Pd", "4e", 0.25, 0.25, 0], ["Pd", "4h", 0.2308, 0, 0.5], ["Pt", "2b", 0.5, 0, 0]], "relaxed_in": "r²SCAN", "starting_structure": "a calculated one from the Open Quantum Materials Database"}, "ground_state": {"method": "r²SCAN", "program": "our DFT code", "energy_above_hull_meV_per_atom": 27, "magnetic_order": "ferrimagnetic"}, "notes_on_the_results": {"notes": ["By Löwdin's projections in our DFT code, Pt's d orbitals hold 9.17 electrons, and dxy + dx²−y² − (dxz + dyz)/2 − dz² is −0.06, with z along the axis of Vzz. These counts move charge from anions to cations, so they compare only between sites with like neighbours, and to about 0.03 electron. A positive imbalance makes Vzz more positive, but uneven p orbitals, which aren't counted, often outweigh it.", "The gradient at Pd1, Pd2 and Pt is what is left of large parts that cancel. In our repeats of gradients over 0.3 × 10²¹ V/m² that passed our other checks, our DFT code's and VASP's sizes differed by over a quarter at 3 of 36 sites of Pd.", "At Mn1, Mn2, Pd1 and Pd2, a coarser mesh of k-points may change the gradient by up to a quarter, or by 0.04 × 10²¹ V/m² where it is small.", "Where the asymmetry is near 1, Vzz's sign and axis say little."]}, "run_times": {"this_property": ["Our DFT code, r²SCAN single point with electric field gradients (8 atoms, 3,388 k-points, spin-polarised): 2.2 min on 16 vCPUs (Intel Xeon).", "Our DFT code, r²SCAN single point with electric field gradients on a coarser k-mesh as a check (8 atoms, 1,584 k-points, spin-polarised): 35 s on 16 vCPUs (Intel Xeon).", "Our DFT code, r²SCAN single point (8 atoms, 800 k-points, spin-polarised): 42 s on 16 vCPUs (AMD EPYC).", "Together these used 56 vCPU-minutes."]}}